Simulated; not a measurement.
{"fragment": "CH3C(CH)O", "formula": "C3H4O", "face": "Mo(321)", "about": "Part of a network of reactions for the thermal atomic layer deposition of Mo on itself. The slab was cut from the crystal at rev-vdW-DF2's lattice (a = 3.149 Å), and is 8.2 Å thick, with its lowest 45% of atoms held. It has narrow (110) terraces, between close-packed steps. In rev-vdW-DF2's tests of this slab with Cl, CO and an adatom, a finer k-mesh than the energies' moved an energy of adsorption by up to 0.02 eV (0.9%), a wider cell (where the site was the same) by 0.010 eV (0.5%), and more held layers by 0.007 eV (0.4%), where the percentages are of those energies' mean size.", "method": "Plane-wave PAW DFT. rev-vdW-DF2 made the structures and vibrations, from starts that learned potentials proposed, and r²SCAN+rVV10, optB88-vdW and RPBE are single points on those structures. optB88-vdW is close kin to rev-vdW-DF2, so their agreement shows little, and RPBE has no dispersion, so it binds large fragments too weakly. A star marks what is adsorbed. Each fragment is alone in its cell on a clean face, where a film that grows is crowded and rough. Energies are electronic, with no zero-point energy unless they say so. The slab is Mo66, with its lowest 30 atoms held, in a cell of 1.11 nm² by 25 Å, with a dipole correction. Its k-mesh is 2×2 shifted for structures and 3×3 for energies, which are extrapolated from a Gaussian smearing of 0.2 eV. Each energy had a search for lower electronic states. rev-vdW-DF2's also tested for a magnet, and the other methods have spin only where it found one. Free molecules and solids were relaxed in rev-vdW-DF2 too, in cells and meshes of their own, and each method has one cutoff for them and the slab. Atoms count as bonded within 1.22 times the sum of their covalent radii plus 0.1 Å, and hollows of different stacking aren't told apart. Wavenumbers are with the slab held still, so by the reduced mass the stretch of a bond to one of its atoms is too low, by up to about half where that atom is much the lighter.", "search": "The learned potential PET-MAD relaxed 112 starts, which were made by docking it at random sites. It then tried 64 changes to the lowest. Another learned potential relaxed 144 more starts. DFT relaxed 5 of the proposed structures.", "known_errors": ["Against 9 binding energies of H, O and small molecules on Ru, Rh and Ir, derived from measurements, the mean absolute error was 0.33 eV (29% of the mean size) in rev-vdW-DF2, 0.49 (43%) in r²SCAN+rVV10, 0.33 (29%) in optB88-vdW and 0.29 (25%) in RPBE. In rev-vdW-DF2, all of them were too strong. RPBE's error is mostly that of NH₃ and two alkanes, which it binds too weakly or not at all. In rev-vdW-DF2, 7 differences between them of over 0.2 eV (0.61 on average) were 25% off, and 100% had the right sign. So rev-vdW-DF2 missed our pass mark (0.2 eV and 25%, with differences under 50% off and 85% right in sign). Trends between faces are barely tested. No measured case had a halogen, a precursor or a large ligand, or was on Mo or a compound.", "A random 75 early fragments were searched again, about three times as hard and from another seed. In rev-vdW-DF2 that found a state over 0.1 eV lower (3% of a mean formation energy) in 6 of them, by at most 0.8 eV. The larger ones among them had had about 50 to 65 starts on PET-MAD, where later ones have 112."], "first_starts_that_became_something_else_on_PET-MAD": {"CH3CCH* + O*": 2, "CH3C(C)O* + H*": 2}, "formation_energy_eV": {"reaction": "3 CH4(g) + H2O(g) → CH3C(CH)O* + 5 H2(g)", "rev-vdW-DF2": 1.04, "r²SCAN+rVV10": 1.22, "optB88-vdW": 0.99, "RPBE": 2.38, "range": "1.39 eV, 99% of their mean size (0.23 eV without RPBE)", "signs": "agree"}, "in_rev-vdW-DF2": {"bonded": "C to 2 Mo; C to 1 Mo; O to 2 Mo", "bonds_to_the_slab_Å": {"C1–Mo(s)": [2.18, 2.29], "C3–Mo(s)": [2.62], "O8–Mo(s)": [2.11, 2.16]}, "own_bonds_Å": {"C1–H2": 1.1, "C1–C3": 1.4, "C3–C4": 1.5, "C4–H5": 1.1, "C4–H6": 1.1, "C4–H7": 1.1, "C3–O8": 1.39}, "bader_charge_e": -1.16, "bader_charges_e": {"C1": -0.53, "H2": 0.03, "C3": 0.36, "C4": 0.04, "H5": 0.01, "H6": 0.02, "H7": 0.02, "O8": -1.12}, "work_function_eV": {"clean": 4.45, "with_it": 4.23}, "d_band_centre_of_the_bonded_atoms_when_clean_eV": -0.18, "largest_move_of_a_slab_atom_Å": 0.12, "wavenumbers_cm-1": "79 103 161 193 239 280 338 503 517 568 717 798 975 994 1021 1186 1345 1363 1417 1431 2927 2948 2989 3038", "poses_and_their_eV_above_it_on_the_structures_mesh": [["C to 2 Mo; C to 1 Mo; O to 2 Mo", 0.0], ["C to 4 Mo; H to 1 Mo; C to 3 Mo; O to 2 Mo", 0.04], ["C to 3 Mo; C to 1 Mo; O to 2 Mo", 0.05], ["C to 4 Mo; H to 1 Mo; C to 1 Mo; O to 2 Mo", 0.18]], "structure_Å": "C1 0.00 0.00 1.08; H2 -0.62 -0.79 1.53; C3 -0.12 1.23 1.75; C4 -1.03 1.48 2.92; H5 -1.39 2.52 2.92; H6 -1.90 0.81 2.89; H7 -0.48 1.31 3.86; O8 0.87 2.20 1.61; Mo(s) -0.96 1.03 -0.72; Mo(s) 1.08 -0.84 -0.62; Mo(s) 0.07 3.42 0.09; Mo(s) 2.15 1.47 0.03"}, "run_times": ["a search for a fragment's poses with the learned potential PET-MAD (74 atoms): 356 s on 16 vCPUs (AMD EPYC).", "relaxations with a learned potential, and not DFT (74 atoms): 18 s on one shared H100.", "rev-vdW-DF2 relaxation of a slab, 6 runs (66 to 74 atoms): 29 to 487 s each on 16 vCPUs (AMD EPYC, Intel Xeon).", "rev-vdW-DF2 single point on a slab, with a search for lower electronic states, 4 runs (66 to 74 atoms): 16 to 361 s each on 16 vCPUs (AMD EPYC).", "r²SCAN+rVV10 single point on a slab, with a search for lower electronic states, 2 runs (66 to 74 atoms): 117 to 234 s each on 16 vCPUs (AMD EPYC, Intel Xeon).", "optB88-vdW single point on a slab, with a search for lower electronic states, 2 runs (66 to 74 atoms): 36 to 96 s each on 16 vCPUs (AMD EPYC, Intel Xeon).", "RPBE single point on a slab, with a search for lower electronic states, 2 runs (66 to 74 atoms): 34 to 50 s each on 16 vCPUs (AMD EPYC).", "rev-vdW-DF2 force constants of an adsorbate by finite differences in the DFT code, 2 runs (74 atoms): 332 to 922 s each on 16 vCPUs (AMD EPYC)."]}